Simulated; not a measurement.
{"formula": "Fe6Ga2Al", "space_group": "C2/m", "property": "Bader charges", "method": {"name": "r²SCAN, with Bader's analysis of the density", "program": "our DFT code", "known_error": "In our tests on over 100 crystals, our DFT code's and VASP's mean charges of an element differed by 0.01 e in the median, and by about 0.3 e at most, in perchlorates, where our DFT code's match a calculation with all the electrons."}, "notes": ["Sites are numbered by element in the order of the structure's list, and are given only where an element's atoms differ by 0.05 e or more.", "A Bader charge is not an oxidation state: in a salt it's usually smaller, and in an alloy it also counts how the atoms share the space.", "Our own script averages the atoms' charges, and gives any maximum of the density on a bond between two like atoms of a non-metal or metalloid to those atoms.", "Electrons between the atoms, as in an electride, count as an atom's unless the density has a maximum there.", "The remaining notes are on the crystal's structure and ground state.", "r²SCAN puts the magnetic metals Cr, Fe and Co too low in energy beside many of their compounds, so one that has been made can seem unstable, most of all where that element is among its competing phases.", "r²SCAN can give a metal moments that are too large, or that the real one lacks, and can choose the wrong order."], "values": {"mean_charges_e": {"Fe": -0.2, "Ga": -0.1, "Al": 1.39}, "charges_of_unlike_sites_e": {"Fe1": -0.45, "Fe2": -0.07}, "mean_basin_volumes_Å3": {"Fe": 13.0, "Ga": 13.5, "Al": 7.9}}, "structure": {"cell": {"a": 4.493, "b": 13.126, "c": 4.317, "beta": 117.72}, "sites": [["Fe", "4i", 0.3528, 0, 0.1753], ["Fe", "8j", 0.1578, 0.3318, 0.3321], ["Ga", "4g", 0, 0.1601, 0], ["Al", "2c", 0, 0, 0.5]], "relaxed_in": "r²SCAN", "starting_structure": "a calculated one from the Alexandria database"}, "ground_state": {"method": "r²SCAN", "program": "our DFT code", "energy_above_hull_meV_per_atom": 35, "magnetic_order": "ferromagnetic"}, "run_times": {"this_property": ["Our DFT code, r²SCAN single point with Bader charges (9 atoms, 864 k-points, spin-polarised): 78 s on 16 vCPUs (AMD EPYC)."]}}